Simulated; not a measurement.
{"material": "amorphous SiO₂/largely crystalline HfO₂ with an oxide layer of 75% V and 25% Tc", "family": "dipole layers between amorphous silica and largely crystalline hafnia", "design": {"dopant": "Tc", "codopant": "V", "share": 75}, "added_cations_1e14_per_cm2": {"Tc": 1.81, "V": 5.44}, "method": "Learned potentials made this structure. NEP89 quenched the two films, and PET-MAD relaxed them, and then, with every mass set to 25 u, melted the middle of the stack at 5000 K, held it at 3200 K for 4.5 ps, cooled it to 1400 K in 9 ps and then to 100 K, and relaxed it. r²SCAN at 500 eV (PAW, Γ point, dipole correction) then relaxed it for up to 12 steps, towards 0.12 eV/Å. Atoms tagged 0 stayed where the potentials put them, and those tagged 2 moved as one body. The undoped stacks' and crystalline oxides' values were calculated beforehand in the DFT code, with the same PAW files. A threshold shift is the vacuum step of a blank, which is the same stack with a layer of HfO₂, less this stack's. In trials with Tc alone, no chain of bonds joined the silica to the hafnia in 8 of 11 cells. The shift of such a cell is that of two separate faces with the oxide between them, and not of a bonded gate stack.", "check_against_measurements": "This method missed its check: for six elements, differences between mean shifts were 0.32 V off, where 0.25 was allowed and predicting no change gives 0.44. That supports a large change's direction, and not its size. The other quantities are unchecked. No measured shift was compared for Tc. No measured shift was compared for V.", "limits": "There is no silicon channel, gate metal or fixed charge, and the layer was put at the interface by hand. The potentials have no explicit long-range electrostatics. PET-MAD's energies favour large dipoles more than r²SCAN's do, so it probably exaggerates differences between layers. The slab's free faces can set its gap. The melt's height is fixed by an assumed volume for each oxide, which the added thickness mostly repeats.", "note": "This is one small glass. Its step scatters from glass to glass by 0.6 to 1.2 V, depending on the layer, so only the mean of many is a prediction. A state's shares are as the DFT code divides it among the atoms, and another division would give other shares.", "zero_of_the_shifts": "The blank only adds HfO₂ to HfO₂, which should shift nothing, yet its vacuum step lies 0.26 ± 0.05 V from that of the stack with no layer, for an unknown cause. So the zero of these shifts is unsure by about that much, and those from the blank were mostly more negative than the measured ones. This layer's mean shift is negative from the blank and positive from the stack with no layer, so the calculation doesn't show which way it moves a threshold.", "left_out_of_the_mean_because": "the gap was under 0.2 eV", "r2SCAN": {"vacuum_step_hafnia_less_silica_eV": -2.245, "slab_gap_eV": 0.045, "highest_filled_state_shares": {"O": 0.95, "Si": 0.04, "Hf": 0.0, "V": 0.0, "Tc": 0.0}, "lowest_empty_state_shares": {"O": 0.44, "Si": 0.0, "Hf": 0.04, "V": 0.06, "Tc": 0.46}, "threshold_shift_V": 0.979, "largest_force_left_eV_per_angstrom": 0.254, "dopants": {"Tc": {"effective_coordination_number": 4.72, "oxygen_bond_angstrom": 1.773, "share_of_its_oxygens_on_Si": 0.0, "share_of_its_oxygens_on_Hf": 0.6}, "V": {"effective_coordination_number": 3.67, "oxygen_bond_angstrom": 1.724, "share_of_its_oxygens_on_Si": 0.15, "share_of_its_oxygens_on_Hf": 0.55}}, "Si_O_Si_bridges": 46, "oxygens_on_one_Si": 5, "O_O_bonds": 0}, "structure_from_the_learned_potentials": {"cell_angstrom": [10.5, 10.5, 31.0], "elements": "O O Si O O O O O O Si Si O Si Si Si O O O Si O O O Si O O O Si Si O O Si O O O Si O Si O O Si O O O O O Si O Si O Si Si O O Si Si Si O O O O O Si O O O O Si Si O O O O Hf O O Hf Hf O O Hf O O O Hf O O O O O O O O O Hf O O O Hf Hf O O Hf O Hf O O Hf O Hf O Hf O O O Hf O Hf Hf O O O O O Hf Hf O Hf Hf Hf Hf O O O O O O Hf O O O O Hf O O V O O O O O O Tc O O O O O V O O O O V Tc O O V O O O V O V O", "tags": "011110111000001011111011111000010110111000100010011000110110111011010101211221211111222112112222112221111222212121111222221121121111112211222222111111111111111111111111111111", "positions_angstrom": [[4.499, 5.243, 8.244], [1.975, 2.736, 9.956], [4.429, 3.832, 11.841], [6.377, 7.53, 12.905], [2.985, 8.184, 11.891], [5.368, 9.921, 8.074], [4.907, 5.216, 12.593], [9.416, 0.034, 10.468], [9.486, 5.758, 11.26], [0.792, 3.009, 8.895], [7.914, 2.068, 6.62], [8.447, 5.785, 8.754], [2.76, 0.124, 5.88], [0.438, 2.083, 6.11], [8.337, 6.339, 10.264], [2.792, 8.955, 5.467], [9.86, 5.046, 13.898], [8.542, 7.939, 10.065], [0.019, 5.342, 12.424], [6.97, 5.821, 10.977], [0.384, 8.443, 11.058], [0.823, 3.657, 5.725], [4.225, 8.521, 10.878], [6.187, 1.162, 10.038], [8.318, 9.016, 12.347], [8.275, 2.216, 11.483], [1.676, 2.773, 11.562], [3.788, 9.513, 8.268], [1.086, 4.467, 8.176], [6.609, 2.054, 5.615], [2.963, 7.455, 6.297], [2.247, 6.485, 10.028], [4.731, 3.863, 5.99], [5.723, 2.872, 11.873], [3.791, 5.863, 9.64], [4.02, 1.155, 5.462], [5.426, 8.903, 15.447], [8.376, 7.833, 18.441], [5.531, 9.24, 11.387], [8.201, 5.135, 7.297], [9.337, 1.757, 5.867], [6.716, 5.608, 6.728], [0.557, 1.584, 11.808], [8.079, 3.522, 7.324], [2.84, 0.066, 7.499], [6.01, 0.874, 8.49], [4.69, 7.132, 10.128], [5.057, 2.26, 6.148], [9.622, 5.495, 6.526], [9.657, 1.592, 10.899], [6.732, 1.648, 11.501], [3.342, 8.028, 7.774], [1.396, 0.926, 5.42], [5.08, 5.308, 6.715], [1.658, 7.429, 11.296], [6.32, 6.026, 12.461], [7.493, 1.018, 7.811], [3.122, 2.924, 12.318], [1.949, 6.502, 15.107], [1.676, 6.366, 6.314], [3.94, 4.478, 10.449], [6.624, 9.258, 12.643], [9.926, 2.689, 9.701], [4.261, 6.503, 5.917], [3.491, 9.539, 9.835], [7.232, 5.222, 13.589], [0.707, 5.04, 6.664], [9.307, 9.003, 11.053], [0.707, 1.94, 7.692], [0.812, 4.054, 11.966], [5.08, 1.998, 7.761], [6.803, 0.453, 12.52], [9.079, 4.682, 24.041], [9.428, 10.077, 17.446], [7.237, 8.111, 20.614], [3.828, 2.095, 25.147], [7.328, 2.096, 25.149], [9.312, 2.117, 17.493], [5.577, 6.044, 25.522], [9.113, 8.857, 20.351], [2.124, 2.333, 21.126], [7.868, 10.471, 19.687], [9.186, 10.225, 21.902], [3.016, 10.386, 17.485], [0.324, 8.818, 23.765], [9.08, 3.24, 25.571], [3.827, 8.818, 23.762], [8.658, 4.516, 17.993], [0.11, 2.443, 19.711], [3.832, 6.096, 23.563], [5.66, 4.979, 21.924], [7.795, 5.608, 19.798], [7.322, 8.816, 23.764], [9.072, 9.93, 24.048], [7.326, 6.098, 23.563], [9.073, 0.796, 25.521], [3.53, 4.546, 19.86], [0.429, 6.304, 21.458], [5.575, 9.934, 24.051], [7.332, 3.567, 23.755], [2.077, 3.237, 25.565], [0.232, 1.173, 21.438], [5.956, 10.054, 21.745], [7.322, 2.893, 17.52], [9.062, 4.93, 21.875], [0.328, 6.098, 23.562], [5.58, 4.684, 24.04], [5.576, 0.799, 25.528], [0.324, 7.341, 25.151], [5.441, 1.939, 21.245], [3.826, 7.342, 25.151], [2.292, 7.328, 21.342], [9.072, 8.486, 25.576], [7.838, 3.554, 15.59], [9.031, 3.872, 20.088], [1.84, 10.321, 21.852], [7.322, 6.322, 21.569], [0.326, 2.094, 25.145], [2.075, 6.042, 25.518], [3.83, 3.566, 23.753], [2.076, 0.795, 25.518], [0.324, 0.847, 23.562], [4.796, 6.663, 19.727], [7.329, 1.244, 21.194], [7.322, 7.342, 25.152], [9.003, 2.321, 21.623], [3.712, 1.056, 21.196], [2.075, 9.929, 24.046], [1.872, 8.966, 20.19], [3.838, 5.884, 21.476], [5.789, 9.537, 14.057], [5.502, 3.893, 18.055], [0.228, 10.377, 19.777], [8.343, 6.15, 16.055], [3.834, 0.847, 23.564], [2.076, 8.485, 25.574], [7.403, 9.794, 17.725], [0.278, 7.754, 19.965], [7.323, 0.848, 23.565], [0.328, 3.567, 23.751], [5.573, 8.488, 25.58], [2.08, 4.681, 24.04], [9.076, 6.044, 25.52], [5.578, 3.242, 25.566], [7.915, 6.209, 17.951], [9.182, 7.416, 21.814], [5.646, 9.156, 18.945], [3.528, 5.782, 17.417], [0.436, 4.926, 19.894], [5.326, 7.462, 21.941], [1.258, 0.952, 17.264], [5.457, 8.704, 20.622], [1.819, 9.329, 15.753], [6.765, 1.058, 17.188], [3.415, 0.757, 19.23], [2.046, 4.909, 21.96], [10.171, 8.159, 14.451], [4.638, 5.253, 18.603], [6.29, 6.211, 17.743], [4.465, 9.916, 16.28], [6.767, 8.646, 16.293], [0.198, 7.481, 17.038], [8.345, 4.971, 14.833], [0.88, 7.9, 15.573], [4.1, 4.727, 15.032], [1.141, 6.495, 12.519], [1.711, 3.62, 19.807], [2.534, 8.762, 18.364], [3.806, 9.412, 20.844], [2.049, 3.336, 18.303], [10.29, 0.917, 18.081], [7.507, 2.653, 19.583], [3.615, 6.084, 15.646], [4.648, 7.425, 15.326]]}, "structure_after_r2SCAN": {"cell_angstrom": [10.5, 10.5, 31.0], "elements": "O O Si O O O O O O Si Si O Si Si Si O O O Si O O O Si O O O Si Si O O Si O O O Si O Si O O Si O O O O O Si O Si O Si Si O O Si Si Si O O O O O Si O O O O Si Si O O O O Hf O O Hf Hf O O Hf O O O Hf O O O O O O O O O Hf O O O Hf Hf O O Hf O Hf O O Hf O Hf O Hf O O O Hf O Hf Hf O O O O O Hf Hf O Hf Hf Hf Hf O O O O O O Hf O O O O Hf O O V O O O O O O Tc O O O O O V O O O O V Tc O O V O O O V O V O", "tags": "011110111000001011111011111000010110111000100010011000110110111011010101211221211111222112112222112221111222212121111222221121121111112211222222111111111111111111111111111111", "positions_angstrom": [[4.499, 5.243, 8.244], [2.007, 2.788, 9.947], [4.547, 3.769, 11.869], [6.56, 7.42, 12.943], [3.078, 8.136, 11.911], [5.368, 9.921, 8.074], [5.047, 5.111, 12.702], [9.514, -0.055, 10.455], [9.64, 5.667, 11.244], [0.792, 3.009, 8.895], [7.914, 2.068, 6.62], [8.447, 5.785, 8.754], [2.76, 0.124, 5.88], [0.438, 2.083, 6.11], [8.428, 6.241, 10.297], [2.792, 8.955, 5.467], [10.012, 5.096, 13.95], [8.61, 7.847, 10.15], [0.156, 5.293, 12.436], [7.128, 5.654, 11.096], [0.482, 8.365, 11.084], [0.823, 3.657, 5.725], [4.316, 8.478, 10.898], [6.217, 1.107, 10.054], [8.475, 8.984, 12.401], [8.36, 2.081, 11.515], [1.763, 2.717, 11.555], [3.788, 9.513, 8.268], [1.086, 4.467, 8.176], [6.609, 2.054, 5.615], [2.963, 7.455, 6.297], [2.344, 6.425, 10.059], [4.731, 3.863, 5.99], [5.834, 2.802, 11.917], [3.886, 5.833, 9.664], [4.02, 1.155, 5.462], [6.163, 8.762, 15.706], [9.184, 7.574, 18.611], [5.595, 9.134, 11.545], [8.201, 5.135, 7.297], [9.337, 1.757, 5.867], [6.716, 5.608, 6.728], [0.664, 1.499, 11.767], [8.079, 3.522, 7.324], [2.84, 0.066, 7.499], [6.01, 0.874, 8.49], [4.793, 7.1, 10.141], [5.057, 2.26, 6.148], [9.622, 5.495, 6.526], [9.743, 1.503, 10.894], [6.803, 1.558, 11.509], [3.342, 8.028, 7.774], [1.396, 0.926, 5.42], [5.08, 5.308, 6.715], [1.767, 7.372, 11.315], [6.475, 5.899, 12.571], [7.493, 1.018, 7.811], [3.226, 2.855, 12.292], [2.726, 6.42, 15.199], [1.676, 6.366, 6.314], [4.097, 4.469, 10.5], [6.796, 9.163, 12.711], [9.958, 2.648, 9.734], [4.261, 6.503, 5.917], [3.578, 9.508, 9.861], [7.348, 5.16, 13.827], [0.707, 5.04, 6.664], [9.421, 8.929, 11.07], [0.707, 1.94, 7.692], [0.893, 3.943, 12.1], [5.08, 1.998, 7.761], [6.843, 0.369, 12.548], [9.884, 4.47, 24.284], [10.278, 9.959, 17.746], [7.966, 7.943, 20.758], [4.633, 1.883, 25.39], [8.133, 1.884, 25.392], [10.118, 2.014, 17.708], [6.382, 5.832, 25.764], [9.878, 8.686, 20.613], [2.967, 2.11, 21.407], [8.663, 10.299, 19.916], [9.984, 10.011, 22.158], [3.788, 10.261, 17.782], [1.129, 8.606, 24.008], [9.885, 3.027, 25.814], [4.632, 8.605, 24.005], [9.414, 4.421, 18.18], [0.908, 2.23, 19.973], [4.637, 5.884, 23.806], [6.446, 4.829, 22.151], [8.542, 5.403, 20.064], [8.127, 8.604, 24.006], [9.877, 9.718, 24.291], [8.131, 5.885, 23.806], [9.878, 0.584, 25.764], [4.488, 4.496, 20.11], [1.186, 6.098, 21.701], [6.38, 9.722, 24.294], [8.137, 3.355, 23.998], [2.882, 3.025, 25.807], [1.02, 0.968, 21.704], [6.613, 9.891, 21.954], [8.134, 2.707, 17.7], [9.873, 4.728, 22.123], [1.133, 5.886, 23.804], [6.385, 4.472, 24.283], [6.381, 0.587, 25.77], [1.129, 7.129, 25.394], [6.25, 1.868, 21.508], [4.631, 7.13, 25.394], [3.014, 7.157, 21.669], [9.877, 8.273, 25.818], [8.386, 3.436, 15.743], [9.808, 3.658, 20.355], [2.647, 10.118, 22.102], [8.091, 6.187, 21.839], [1.131, 1.882, 25.388], [2.88, 5.83, 25.76], [4.635, 3.354, 23.996], [2.881, 0.583, 25.761], [1.129, 0.635, 23.805], [5.312, 6.855, 20.021], [8.05, 1.024, 21.457], [8.127, 7.129, 25.395], [9.757, 2.1, 21.84], [4.626, 0.805, 21.473], [2.88, 9.717, 24.289], [2.602, 8.765, 20.468], [4.65, 5.783, 21.748], [6.3, 9.386, 14.278], [6.18, 3.678, 18.095], [1.006, 10.186, 20.056], [8.653, 6.009, 16.308], [4.638, 0.635, 23.807], [2.88, 8.273, 25.817], [8.253, 9.659, 17.919], [1.025, 7.551, 20.217], [8.128, 0.635, 23.808], [1.133, 3.355, 23.994], [6.378, 8.276, 25.823], [2.884, 4.469, 24.283], [9.881, 5.832, 25.762], [6.383, 3.029, 25.809], [8.603, 6.018, 18.208], [9.932, 7.242, 22.064], [6.521, 9.105, 19.158], [4.246, 5.584, 17.617], [1.224, 4.698, 20.167], [6.228, 7.299, 22.242], [2.066, 0.897, 17.59], [6.142, 8.382, 20.711], [2.546, 9.201, 16.047], [7.599, 0.889, 17.365], [4.306, 0.602, 19.504], [2.872, 4.687, 22.136], [10.877, 8.063, 14.726], [5.46, 5.049, 18.699], [6.868, 6.123, 18.254], [5.233, 9.725, 16.621], [7.571, 8.568, 16.458], [1.003, 7.205, 17.229], [8.596, 4.92, 14.96], [1.629, 7.769, 15.786], [4.914, 4.601, 15.266], [1.281, 6.433, 12.552], [2.581, 3.451, 20.218], [3.264, 8.644, 18.641], [4.581, 9.173, 21.056], [2.993, 3.122, 18.742], [11.1, 0.84, 18.38], [8.277, 2.486, 19.759], [4.351, 5.942, 15.849], [5.453, 7.24, 15.669]]}, "run_times": ["melt and quench of 2 cells with the learned potential PET-MAD, 64 runs (174 atoms): 2,580 to 5,944 s each on 4 vCPUs (AMD EPYC, Intel Xeon).", "r²SCAN relaxation, 127 runs (174 atoms): 127 to 1,290 s each on 16 vCPUs (AMD EPYC, Intel Xeon).", "HSE06 single point, 4 runs (174 atoms): 1,443 to 2,003 s each on 16 vCPUs (Intel Xeon)."]}